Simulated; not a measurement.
{"material": "amorphous Hf oxynitride with 31% N", "nominal_atomic_percent": {"Hf": 36.61, "N": 19.65, "O": 43.74}, "how_its_cells_were_made": "The learned potential PET-MAD-S 1.6 cooled 6 melts of about 102 atoms (starting temperature 4300 to 4500 K) at 95 to 300 K/ps, with its pressure corrected to DFT's, to 45% of their starting temperature, and then to 300 K in a few ps. VASP, in r²SCAN+rVV10 without spin, then relaxed each glass's atoms and volume at 0 K. Springs kept the hot anions from pairing. So fast a quench leaves more disorder than a real glass has, and the composition may really crystallise or unmix.", "cell": "Number 5 of 6. One cell's values scatter about the glass's.", "atoms_in_the_cell": {"Hf": 37, "N": 20, "O": 44}, "structure": {"method": "A learned potential's quench, last relaxed in r²SCAN+rVV10 by our DFT code.", "cubic_cell_side_angstrom": 10.971, "positions_angstrom": {"Hf": [[6.93, 3.52, 6.77], [9.52, 3.47, 4.25], [3.07, 0.5, 2.63], [9.9, 4.83, 7.39], [0.4, 2.85, 1.06], [5.12, 3.04, 1.9], [2.25, 5.46, 2.45], [3.72, 4.6, 7.57], [3.8, 9.58, 9.02], [10.1, 6.99, 4.65], [4.93, 1.32, 7.79], [10.88, 0.28, 3.25], [8.48, 1.75, 9.22], [1.73, 8.67, 3.35], [1.44, 7.49, 7.17], [8.47, 4.87, 10.25], [1.3, 5.41, 10.12], [1.27, 2.7, 7.26], [8.96, 9.86, 6.53], [3.42, 2.64, 10.34], [1.13, 10.27, 6.14], [4.64, 8.07, 2.19], [1.68, 8.65, 0.16], [8.4, 1.46, 1.28], [0.48, 0.43, 9.51], [4.95, 5.69, 10.48], [10.14, 5.84, 1.75], [7.46, 9.21, 3.52], [6.47, 1.43, 4.41], [9.83, 8.1, 9.09], [4.54, 6.84, 5.29], [9.52, 9.1, 1.07], [5.54, 0.08, 0.53], [7.08, 9.81, 9.13], [7.02, 5.9, 2.67], [7.14, 6.61, 7.75], [3.96, 3.29, 4.76]], "N": [[0.29, 9.55, 2.11], [3.05, 9.39, 1.74], [9.1, 5.46, 3.7], [4.02, 1.44, 1.05], [9.31, 6.14, 8.83], [8.06, 8.46, 7.81], [5.1, 3.77, 0.02], [10.46, 4.54, 0.12], [2.44, 3.62, 5.93], [9.82, 2.17, 2.65], [3.35, 2.65, 8.24], [4.43, 1.55, 3.71], [10.71, 9.24, 7.46], [7.9, 2.69, 5.12], [5.37, 6.41, 1.39], [5.38, 2.32, 6.02], [1.83, 10.58, 4.2], [3.2, 5.2, 9.41], [7.36, 0.41, 10.61], [3.29, 7.16, 3.54]], "O": [[2.14, 4.02, 0.65], [8.19, 5.62, 1.1], [8.25, 0.12, 7.98], [10.32, 10.95, 5.23], [8.49, 3.66, 8.37], [1.44, 1.95, 10.4], [7.21, 10.61, 4.96], [1.54, 0.69, 7.51], [6.61, 2.15, 8.33], [2.99, 6.38, 6.59], [0.73, 4.36, 8.36], [5.48, 9.37, 10.33], [5.68, 4.83, 7.81], [10.81, 9.61, 10.35], [10.84, 6.3, 6.35], [10.62, 3.39, 5.97], [5.03, 4.99, 5.27], [6.59, 1.47, 2.19], [0.53, 4.39, 2.63], [10.47, 7.39, 0.45], [0.92, 7.25, 9.13], [4.38, 0.69, 9.7], [8.36, 8.79, 10.38], [3.65, 4.12, 2.89], [5.39, 10.29, 7.8], [3.36, 7.98, 10.1], [5.94, 9.73, 2.21], [8.53, 7.86, 2.39], [8.75, 10.55, 2.42], [1.92, 6.6, 0.84], [8.82, 8.48, 4.96], [2.17, 10.25, 9.93], [10.05, 1.16, 0.01], [5.63, 7.47, 6.78], [0.97, 8.28, 5.27], [6.78, 6.1, 9.71], [6.1, 7.57, 3.82], [0.49, 6.89, 3.13], [10.37, 1.74, 8.41], [8.11, 2.97, 10.91], [6.51, 4.07, 2.98], [8.06, 5.36, 6.43], [2.64, 9.12, 7.27], [1.36, 1.47, 2.32]]}}, "density": {"method": "The volume that VASP's r²SCAN+rVV10 gave after the learned potential's quench.", "known_error": "It was 4% from the measured density (root mean square) in 45 oxide glasses and dense films.", "g_per_cm3": 9.54}, "thermal_conductivity": {"method": "Calculated by the harmonic theory of Allen and Feldman, in r²SCAN+rVV10 without spin, by our plane-wave PAW DFT code. That relaxed the cell's atoms again at its volume, to 0.003 eV/Å, and found its force constants by perturbation theory, at 500 eV and Γ. They were interpolated to 4×4×4 wavevectors, with the long-ranged forces of the Born charges. A mode's diffusivity sums its couplings to the others by the heat flux, and we gave that sum's delta function a Gaussian's standard deviation of 1.1 meV, which is four spacings of the lower half of the modes. The modes have Bose–Einstein statistics, and the structure is frozen at every temperature. Anharmonicity, the long free paths of sound waves, any electrons' heat and a film's interfaces are left out.", "known_error": "It usually reads low, and it failed its check on films. For about 55 bulk oxide glasses at room temperature, it gave a median 0.8 of the measured value, and 0.65 to 1.1 for eight in ten. About a quarter of those were measured as diffusivities, which we multiplied by our own heat capacities. For 19 oxide and nitride films the median was 0.8 too, but that range was 0.5 to 1.6, and it predicted the changes between one laboratory's films no better than assuming none. In–Zn and In–Ga–Zn oxides read 0.45 to 0.75, and no oxide of Hf or Zr could be checked. Other temperatures are nearly unchecked, and the cold values can be much lower still, as Si₃N₄'s was at 100 K.", "at_300_k_w_per_m_k": 0.758, "along_x_y_and_z_at_300_k_w_per_m_k": [0.741, 0.742, 0.79], "by_temperature_w_per_m_k": {"100 K": 0.392, "150 K": 0.525, "200 K": 0.627, "250 K": 0.703, "300 K": 0.758, "400 K": 0.828, "500 K": 0.867, "600 K": 0.891}}, "dielectric_response": {"method": "Perturbation theory in r²SCAN+rVV10 by our DFT code, on a shifted 2×2×2 mesh, with the ions' part from the harmonic modes at Γ. One soft mode can dominate that part in a cell.", "known_error": "These weren't themselves checked against measurements. In 356 oxide cells both constants were a median 2% above those of a method in VASP, whose static constant erred by about 25% against measured oxides. That one was 1.6 to 1.8 times too high for five of nine films with much La or Zr, and only 0.4 to 0.6 of the four highest measured constants, those of Nb₂O₅, SrTa₂O₆, LaLuO₃ and a bismuth borate.", "electronic_dielectric_constant": 5.23, "static_dielectric_constant": 21.3, "mean_born_charges_e": {"Hf": 4.86, "N": -3.25, "O": -2.61}}, "notes_on_the_results": {"remarks": ["1 of the 6 melts showed Bragg peaks at first, and ended amorphous only when cooled again, faster."]}, "run_times": ["r²SCAN+rVV10 relaxation, perturbation theory with a field and Allen–Feldman sums in our DFT code (101 atoms): 916 s on 16 vCPUs (AMD EPYC)."]}